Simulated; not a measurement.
{"formula": "CrMnP", "space_group": "P-62m", "property": "relaxed structure and formation energy", "method": {"name": "r²SCAN", "program": "dft", "known_error": "On magnetic metals in our tests, it missed measured formation enthalpies by 0.08 eV per atom and volumes by 2% on average. Its competing phases and elements may have used any of our builds. Put on one zero, their energies agreed within 0.13 meV per atom in nine of ten, but about one magnetic run in fifty ended in another state."}, "notes": ["A learned potential took the relaxation's first steps, and DFT finished it. No distortion of lower symmetry was looked for, except any that an order of spins or orbitals brings, so the crystal may be unstable against one.", "The hull is built from a list of measured and predicted phases of these elements, in the same method. Most of those were relaxed by a learned potential and then loosely by DFT, which in a few left the potential's cell as it was.", "In our tests the cohesive energies of 22 transition metals missed by 0.4 eV per atom on average, and a compound carries its elements' errors in proportion.", "The states at the Fermi level are averaged over about 0.1 eV.", "A label such as P1 counts that element's sites, in the structure's order.", "r²SCAN puts the magnetic metals Cr, Fe and Co too low in energy beside many of their compounds, so one that has been made can seem unstable, most of all where that element is among its competing phases. In our tests, the formation energies of CoSb, Co₂P, Zr₂Co, HfCo₂, FeGe, FeSi and Cr₃Si lay about 0.1 to 0.2 eV per atom above measured ones, but those of Pt's alloys with Cr or Fe (CrPt₃, FePt, FePt₃ and Fe₃Pt) lay about as far below.", "r²SCAN can give a metal moments that are too large, or that the real one lacks, and can choose the wrong order.", "r²SCAN's large moments on Mn made several metals' volumes over 5% too large in our tests."], "values": {"formation_energy_eV_per_atom": -0.487, "energy_above_hull_meV_per_atom": 0, "cohesive_energy_eV_per_atom": 3.85, "band_gap_eV": 0.0, "states_at_fermi_level_per_eV_per_atom": 0.61, "unenhanced_sommerfeld_coefficient_mJ_per_K2_per_mol_of_atoms": 1.44, "density_g_per_cm3": 5.83, "volume_Å3_per_atom": 13.09, "magnetic_order": "ferrimagnetic", "kind_of_order_is_decided_in_this_method": true, "net_moment_μB_per_formula_unit": 1.44, "dimensions_of_bonding": 3, "is_polar": false, "nearest_neighbours_Å": {"Cr–P": 2.34, "Mn–P": 2.52}, "neighbours": {"Cr": "4 P (2 at 2.34 and 2 at 2.37 Å), 2 Cr at 2.68 Å and 6 Mn (2 at 2.75 and 4 at 2.84 Å) [CrP₄ tetrahedron, angles 99 to 115°]", "Mn": "5 P (1 at 2.52 and 4 at 2.59 Å) and 6 Cr (2 at 2.75 and 4 at 2.84 Å)", "P1": "6 Cr at 2.37 Å and 3 Mn at 2.52 Å [PCr₆Mn₃ tricapped trigonal prism]", "P2": "3 Cr at 2.34 Å and 6 Mn at 2.59 Å [PCr₃Mn₆ tricapped trigonal prism]"}, "shortest_distances_of_other_pairs_Å": {"Mn–Mn": 3.22}, "lowest_mixture_of_other_formulas": [{"formula": "Cr2P", "space_group": "P-62m", "share_of_atoms": 0.5, "formation_energy_eV_per_atom": -0.406, "structure_is_from": "the Materials Project"}, {"formula": "Mn2P", "space_group": "Pnma", "share_of_atoms": 0.5, "formation_energy_eV_per_atom": -0.553, "structure_is_by_analogy": true}], "energy_above_that_mixture_meV_per_atom": -8}, "structure": {"cell": {"a": 6.15, "c": 3.598}, "sites": [["Cr", "3f", 0.2514, 0, 0], ["Mn", "3g", 0.5904, 0, 0.5], ["P", "1b", 0, 0, 0.5], ["P", "2c", "1/3", "2/3", 0]], "relaxed_in": "r²SCAN", "before_relaxation": {"source": "a calculated one from the Open Quantum Materials Database", "space_group": "P-62m", "cell": {"a": 6.19, "c": 3.219}, "sites": [["Cr", "3f", 0.2585, 0, 0], ["Mn", "3g", 0.5968, 0, 0.5], ["P", "1b", 0, 0, 0.5], ["P", "2c", "1/3", "2/3", 0]]}}, "notes_on_the_results": {"notes": ["Through its 4 P, Cr shares edges with 2 Cr and 6 Mn, and corners with 10 Cr (Cr–P–Cr 99 to 142°) and 6 Mn. Through its 5 P, Mn shares edges with 6 Cr and 6 Mn, and corners with 6 Cr and 10 Mn (Mn–P–Mn 120 to 138°).", "The formation energy is relative to antiferromagnetic bcc Cr, antiferromagnetic δ-Mn (lower in r²SCAN than its usual form) and black P (measured enthalpies usually start from red P or else from white P, which lies higher).", "The Mn₂P in the mixture lies 18 meV per atom below a measured form, which is in space group P-62m (COD 1539073).", "Another structure of this formula, one built by analogy with a form of CrFeP, in space group Pnma, is level with the crystal, and its volume is about 7% smaller."]}, "run_times": {"relaxation_and_ground_state": ["The learned potential PET-OMat, first guess at the structure, which DFT may not use (9 atoms): 10 s on 4 vCPUs (AMD EPYC).", "r²SCAN single point (9 atoms, 112 k-points, spin-polarised): 3.0 min on 4 vCPUs (Intel Xeon).", "r²SCAN relaxation, 5 runs (spin-polarised): from 12 s (9 atoms, 432 k-points, 7 steps) to 38 s (18 atoms, 180 k-points, 6 steps) on 16 vCPUs, summing to 2.0 min.", "r²SCAN single point, 17 runs (9 atoms, spin-polarised): from 16 s (112 k-points) to 63 s (588 k-points, light settings) on 4 vCPUs (Intel Xeon), summing to 9.4 min.", "r²SCAN single point, 15 runs (spin-polarised, light settings): from 8 s (9 atoms, 539 k-points) to 91 s (18 atoms, 288 k-points) on 16 vCPUs, summing to 7.4 min.", "r²SCAN single point with band energies (9 atoms, 896 k-points, bands at 180 k-points, spin-polarised): 30 s on 16 vCPUs (Intel Xeon).", "Together these used 3.5 vCPU-hours."]}}